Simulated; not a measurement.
{"formula": "Li2NiP2S6", "space_group": "P312", "property": "Bader charges", "method": {"name": "r²SCAN, with Bader's analysis of the density", "program": "our DFT code", "known_error": "In our tests on over 100 crystals, our DFT code's and VASP's mean charges of an element differed by 0.01 e in the median, and by about 0.3 e at most, in perchlorates, where our DFT code's match a calculation with all the electrons."}, "notes": ["A Bader charge is not an oxidation state: in a salt it's usually smaller, and in an alloy it also counts how the atoms share the space.", "Our own script averages the atoms' charges, and gives any maximum of the density on a bond between two like atoms of a non-metal or metalloid to those atoms.", "The remaining notes are on the crystal's structure and ground state.", "r²SCAN can choose the wrong magnetic order, or give one to a crystal that really has none."], "caution": "The crystal's structure or ground state is in some doubt; see the notes after the results.", "structure": {"cell": {"a": 5.959, "c": 6.72}, "sites": [["Li", "1a", 0, 0, 0], ["Li", "1d", "1/3", "2/3", 0.5], ["Ni", "1b", 0, 0, 0.5], ["P", "2i", "2/3", "1/3", 0.3359], ["S", "6l", 0.3269, 0.0089, 0.2671]], "relaxed_in": "r²SCAN", "starting_structure": "a calculated one from the Alexandria database"}, "values": {"mean_charges_e": {"Li": 0.9, "Ni": 0.87, "P": 1.26, "S": -0.86}, "mean_basin_volumes_Å3": {"Li": 3.6, "Ni": 11.0, "P": 11.3, "S": 27.6}}, "ground_state": {"method": "r²SCAN", "program": "our DFT code", "energy_above_hull_meV_per_atom": 7, "magnetic_order": "antiferromagnetic"}, "notes_on_the_results": {"notes": ["The remaining notes are on the crystal's structure and ground state.", "Without a U, the gap in r²SCAN of a compound with moments on an open d shell can be several times too narrow."]}, "run_times": {"this_property": ["Our DFT code, r²SCAN single point with Bader charges (22 atoms, 147 k-points, spin-polarised): 46 s on 16 vCPUs (Intel Xeon)."]}}